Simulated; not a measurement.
{"formula": "VCr4Mn5", "space_group": "P4/mmm", "property": "electric field gradients and quadrupole couplings", "method": {"name": "r²SCAN", "program": "dft", "known_error": "In our tests on 74 crystals, none a known magnet or with a U, 83 quadrupole couplings lay typically 10% from the measured ones, but small ones can be far off, and in four salts with nearly degenerate d orbitals Fe's Mössbauer splittings were mostly 1.6 to 3 times too large."}, "notes": ["The gradients are for atoms at rest. Vzz is the tensor's principal value of largest size. A coupling is the size of eQVzz/h, for the isotope's tabulated quadrupole moment Q (Stone, IAEA, INDC(NDS)-0833, 2021). A site's number counts its element's sites in the structure's order.", "The gradients are those of the magnetic state, whose order, uneven filling of the orbitals or slight distortion can give a site a gradient or an asymmetry that the structure's symmetry forbids. Where it makes a site's atoms differ, the largest is given. An NQR line leaves out the hyperfine field of that order, which would split it.", "The remaining notes are on the crystal's structure and ground state.", "r²SCAN puts the magnetic metals Cr, Fe and Co too low in energy beside many of their compounds, so one that has been made can seem unstable, most of all where that element is among its competing phases.", "r²SCAN can give a metal moments that are too large, or that the real one lacks, and can choose the wrong order.", "r²SCAN's large moments on Cr or Mn made several metals' volumes over 5% too large in our tests."], "structure": {"cell": {"a": 3.043, "c": 15.121}, "sites": [["V", "1a", 0, 0, 0], ["Cr", "2g", 0, 0, 0.1993], ["Cr", "2g", 0, 0, 0.3996], ["Mn", "1d", 0.5, 0.5, 0.5], ["Mn", "2h", 0.5, 0.5, 0.0972], ["Mn", "2h", 0.5, 0.5, 0.2986]], "relaxed_in": "r²SCAN", "starting_structure": "a calculated one from the Alexandria database"}, "values": {"sites": {"V": {"Vzz_1e21_V_per_m2": 1.88, "asymmetry": 0.0, "Vzz_axis": "along c", "isotope": "51V", "quadrupole_coupling_size_MHz": 2.36, "highest_NQR_line_MHz": 0.506}, "Cr1": {"Vzz_1e21_V_per_m2": -0.61, "asymmetry": 0.0, "isotope": "53Cr", "quadrupole_coupling_size_MHz": 2.21, "highest_NQR_line_MHz": 1.11}, "Cr2": {"Vzz_1e21_V_per_m2": -0.04}, "Mn1": {"Vzz_1e21_V_per_m2": 0.19, "asymmetry": 0.0, "isotope": "55Mn", "quadrupole_coupling_size_MHz": 1.5, "highest_NQR_line_MHz": 0.449}, "Mn2": {"Vzz_1e21_V_per_m2": -0.27, "asymmetry": 0.0, "isotope": "55Mn", "quadrupole_coupling_size_MHz": 2.15, "highest_NQR_line_MHz": 0.646}, "Mn3": {"Vzz_1e21_V_per_m2": 0.23, "asymmetry": 0.0, "isotope": "55Mn", "quadrupole_coupling_size_MHz": 1.84, "highest_NQR_line_MHz": 0.551}}}, "ground_state": {"method": "r²SCAN", "program": "dft", "energy_above_hull_meV_per_atom": 7, "magnetic_order": "ferrimagnetic"}, "notes_on_the_results": {"notes": ["By Löwdin's projections, V's d orbitals hold 3.98 electrons, and dxy + dx²−y² − (dxz + dyz)/2 − dz² is +0.01, with z along the axis of Vzz. These counts move charge from anions to cations, so they compare only between sites with like neighbours, and to about 0.03 electron. A positive imbalance makes Vzz more positive, but uneven p orbitals, which aren't counted, often outweigh it.", "At Cr1, Cr2, Mn1, Mn2 and Mn3, a coarser mesh of k-points may change the gradient by up to a quarter, or by 0.04 × 10²¹ V/m² where it is small.", "At Cr2 the asymmetry comes out as 0.00, and 53Cr's coupling and highest NQR line as 0.131 and 0.065 MHz. Only Vzz is given as a value, and it shows only that the gradient is near zero, since in a metal so small a one may be mostly the k-mesh's noise."]}, "run_times": {"this_property": ["r²SCAN single point with electric field gradients, 2 runs (10 atoms, spin-polarised): 44 s (1,350 k-points) and 68 s (2,888 k-points) on 16 vCPUs (AMD EPYC).", "r²SCAN single point (10 atoms, 676 k-points, spin-polarised): 29 s on 16 vCPUs (AMD EPYC).", "Together these used 38 vCPU-minutes."]}}